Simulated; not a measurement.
{"formula": "LiLu2IrO6", "space_group": "P2_1/c", "property": "magnetic ground state among collinear orders", "method": {"name": "r²SCAN", "program": "The DFT code, and the DFT code for spin–orbit coupling, in r²SCAN's locally collinear form", "known_error": "On insulators without a U in our tests, it told rightly whether a magnet has a net moment or is an antiferromagnet in 124 of 135, missed measured ordered moments by 0.4 μB on average, and gave an order to 9 of 22 that really have none. Its competing phases and elements may have used any of our builds. Put on one zero, their energies agreed within 0.13 meV per atom in nine of ten, but about one magnetic run in fifty ended in another state."}, "notes": ["The moments are spins alone, and a site's is that within a sphere whose radius is about 0.4 of its atom's shortest bond. That holds only a third to three quarters of a 4d or 5d ion's spin.", "A label such as O1 counts that element's sites, in the structure's order.", "The values with spin–orbit coupling rest on a further run, with no atom moved and the spins started along c. All the others leave it out.", "The magnetic orders were compared without spin–orbit coupling, which is strong on Ir, and can change which is lowest."], "caution": "Some of these results are doubtful; see the notes after them.", "values": {"magnetic_order": "antiferromagnetic", "kind_of_order_is_decided_in_this_method": true, "net_moment_μB_per_formula_unit": 0.0, "site_moments_μB": {"Ir": [0.79, -0.79], "O1": [0.06, -0.06], "O2": [0.18, -0.18], "O3": [0.06, -0.06]}, "with_spin_orbit": {"sizes_of_spin_moments_μB": {"Ir": 0.69, "O": {"from": 0.05, "to": 0.16}}}, "without_it_on_the_same_k_points": {"sizes_of_spin_moments_μB": {"Ir": 0.8, "O": {"from": 0.05, "to": 0.18}}}, "list_of_orders": [{"order": "the ground state's order (spins opposed in none of the Ir–Ir pairs at 5.19 Å, half at 5.29 Å and all at 5.56 Å)", "energy_meV_per_magnetic_atom": -9.6}, {"order": "spins opposed in all of the Ir–Ir pairs at 5.19 Å, all at 5.29 Å and none at 5.56 Å", "energy_meV_per_magnetic_atom": -5.9}, {"order": "spins opposed in all of the Ir–Ir pairs at 5.19 Å, half at 5.29 Å and all at 5.56 Å", "energy_meV_per_magnetic_atom": -4.1}, {"order": "parallel spins", "energy_meV_per_magnetic_atom": 0}]}, "structure": {"cell": {"a": 5.189, "b": 5.559, "c": 8.995, "beta": 122.58}, "sites": [["Li", "2a", 0, 0, 0], ["Lu", "4e", 0.2166, 0.0806, 0.7418], ["Ir", "2d", 0.5, 0, 0.5], ["O", "4e", 0.1281, 0.1866, 0.4398], ["O", "4e", 0.2636, 0.7073, 0.4314], ["O", "4e", 0.384, 0.0506, 0.2527]], "relaxed_in": "r²SCAN", "starting_structure": "a calculated one from the Open Quantum Materials Database"}, "ground_state": {"method": "r²SCAN", "program": "The DFT code, and the DFT code for spin–orbit coupling, in r²SCAN's locally collinear form", "energy_above_hull_meV_per_atom": 24}, "notes_on_the_results": {"notes": ["By their coarse meshes of k-points, the list's energies can be several meV off.", "Spins are parallel out to 5.19 Å, and opposed in half of the Ir–Ir pairs at 5.29 Å and in half at 5.45 Å. The spins form (010) layers 2.8 Å apart, two up and two down.", "This is the lowest state found from nine collinear starts. The list's distances and energies, per Ir, are from rougher runs with fewer k-points, on the structure relaxed from parallel spins. With the two compared states relaxed and with the full k-points, this state lies 10.5 meV per Ir below parallel spins. The list leaves out further states, from +2.1 up. In the list, the state at 0 is a metal.", "Without a U, the gap in r²SCAN of a compound with moments on an open d shell can be several times too narrow.", "By the formula's charges, its Ir has four 5d electrons, and in an octahedron spin–orbit coupling usually leaves such an ion with no moment (J = 0). So the real crystal may well have no moments on Ir, and no order of them. In our tests K₂OsBr₆ and Ba₂YIrO₆ kept their moments even with the coupling, though both are really non-magnetic (Warzanowski et al., doi:10.1103/PhysRevB.108.125120, 2023; and Hammerath et al., arXiv:1707.06027, 2017).", "The two runs' gaps are 0.35 eV with the coupling and 0.31 eV without it. The gap with the coupling is given as it stands, so its difference from the ground state's own gap includes the change of PAW data. The spins' common axis was held where it started, and another may be lower in energy.", "With spin–orbit coupling, Ir's spin density can point many ways within each atom, and r²SCAN has no unique form for that. The run with it takes the locally collinear form, which follows the spin's direction at each point. The gap and Ir's spin can depend strongly on that choice, and on the code. The projected form, which is the DFT code's default and takes only the spin along one axis, tends to give narrower gaps, and the multicollinear form wider ones. None is known to be the most accurate.", "The integral of the spin density's size, whatever its direction, is 1.74 μB per formula unit with the coupling and 1.96 without it."]}}